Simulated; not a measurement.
{"step": "Al(C2H5)2* + RuCl2(CO)3* → Al(C2H5)2Cl* + RuCl(CO)3*", "face": "RuAl(110)", "about": "Part of a network of reactions for the thermal atomic layer deposition of RuAl on itself. The slab was cut from the crystal at rev-vdW-DF2's lattice (a = 2.993 Å), and is 6.3 Å thick, with its lowest 50% of atoms held and Al and Ru outermost. In rev-vdW-DF2 its surface energy is 42% above that of the lowest face that was tried, (100), at chemical potentials midway between those of the film's equilibria with its two neighbouring solids. In rev-vdW-DF2's tests of this slab with Cl, CO and an adatom, a finer k-mesh than the energies' moved an energy of adsorption by up to 0.007 eV (0.4%), a wider cell (where the site was the same) by 0.01 eV (0.6%), and more held layers by 0.05 eV (2.7%), where the percentages are of those energies' mean size. The clean slab has no moment in rev-vdW-DF2, but r²SCAN+rVV10 has a magnetic state that is 1 meV an atom lower, which isn't used.", "method": "Plane-wave PAW DFT in our DFT code. rev-vdW-DF2 made the structures and vibrations, from starts that learned potentials proposed, and r²SCAN+rVV10, optB88-vdW and RPBE are single points on those structures. optB88-vdW is close kin to rev-vdW-DF2, so their agreement shows little, and RPBE has no dispersion, so it binds large fragments too weakly. A star marks what is adsorbed. Each fragment is alone in its cell on a clean face, where a film that grows is crowded and rough. Energies are electronic, with no zero-point energy unless they say so. The slab is Al56Ru56, with its lowest 56 atoms held, in a cell of 1.77 nm² by 25 Å, with a dipole correction. Its k-mesh is 2×2 shifted for structures and 3×3 shifted for energies, which are extrapolated from a Gaussian smearing of 0.2 eV. Each energy had a search for lower electronic states. rev-vdW-DF2's also tested for a magnet, and the other methods have spin only where it found one. Wavenumbers are with the slab held still, so by the reduced mass the stretch of a bond to one of its atoms is too low, by up to about half where that atom is much the lighter. Reactants and products are each at their lowest found, and apart, from runs that aren't among those timed here. For a metal complex that any cycle doses, a whole silane, H2, O2, O3 and N2O, that is only among the forms in which it lands from the gas. Atoms count as bonded within 1.22 times the sum of their covalent radii plus 0.1 Å, and hollows of different stacking aren't told apart.", "search": "The learned potential PET-MAD began 18 scans and 40 guesses with the bonds half made, and refined the lowest, which it also tried at 24 other places. Another learned potential climbed from 32 copies of the lowest tops. DFT tried 2 of the lowest paths, and a lower one may exist. Moves between sites and conformers are taken to be faster than the step. One calculator jumped between all these structures, which is the likely cause of any warning on its trajectory's energy.", "known_errors": ["Against 15 barriers of small molecules on Ru, Rh, Ir and NiAl, derived from measurements (three are those of functionals that match molecular beams, one of them RPBE), the mean absolute error was 0.41 eV (46% of the mean size) in rev-vdW-DF2, 0.50 (55%) in r²SCAN+rVV10, 0.35 (39%) in optB88-vdW and 0.16 (18%) in RPBE. On average rev-vdW-DF2 put the 7 from the gas 0.56 eV (77%) too low, the 5 splittings on the surface 0.29 eV (31%) too low and the 3 recombinations 0.28 eV (22%) too high. In rev-vdW-DF2, 29 differences between them of over 0.2 eV (0.87 on average) were 58% off, and 86% had the right sign. So rev-vdW-DF2 missed our pass mark (0.2 eV and 25%, with differences under 50% off and 85% right in sign). RPBE met it. Trends between faces are barely tested. No measured case had a halogen, a precursor or a large ligand, or was on Mo or a silicide.", "In all 26 whole reactions that were checked against tabulated enthalpies (of metal halides, carbonyls and RuO₄), all four methods put the way from the gaseous precursor to the film too far uphill, by a mean 1.6 to 1.9 eV a molecule (47% to 57% of the mean size). Their spread doesn't show this error, and how it's shared among the steps is unknown.", "A random 162 steps were searched again on PET-MAD alone, about three times as hard and from another seed. In rev-vdW-DF2 its top was over 0.1 eV lower (about 14% of a typical barrier) in 24, and that much higher in 11. Only 10 of the lower ones were converged saddles that lead to the products, and those were at most 0.5 eV lower.", "As a test of the program alone, VASP made r²SCAN+rVV10 single points on the same structures for 1099 steps of smaller fragments without spin. Its barriers differed from our DFT code's by a mean 0.004 eV (0.6% of their mean size), and by at most 0.03."], "outcome": "On the lowest proposed path DFT couldn't converge this step's saddle, so the barrier is only an estimate, which may be too high or too low. The top is no stationary point: DFT relaxed it with its reacting coordinates held where PET-MAD's path was highest, and with springs on any other bond within the adsorbate that was about to part. Its distances from the slab were held too, as a first relaxation slid away from that point or was otherwise unsound. ", "reaction_energy_eV": {"rev-vdW-DF2": -0.89, "r²SCAN+rVV10": -1.02, "optB88-vdW": -0.85, "RPBE": -0.45, "range": "0.57 eV, 71% of their mean size (0.17 eV without RPBE)", "signs": "agree"}, "in_rev-vdW-DF2": {"apart": {"Al(C2H5)2*": "Al to 2 Al and 2 Ru; C to 1 Ru", "RuCl2(CO)3*": "Ru to 2 Al and 2 Ru; C to 1 Al and 2 Ru (×2); O to 1 Ru (×2); Cl to 2 Ru (×2)", "Al(C2H5)2Cl*": "Al to 1 Al and 2 Ru; C to 1 Ru; Cl to 1 Ru", "RuCl(CO)3*": "Ru to 2 Al and 2 Ru; C to 1 Al and 2 Ru (×3); O to 1 Ru (×2); Cl to 2 Ru"}, "at_the_top": {"bonds_to_the_slab_Å": {"Al1–Ru(s)": [2.41, 2.47], "Al1–Al(s)": [2.72, 3.12], "C2–Ru(s)": [2.29], "Ru16–Al(s)": [2.58], "Ru16–Ru(s)": [2.8, 2.9], "C19–Ru(s)": [1.98], "C19–Al(s)": [2.34, 2.43], "O20–Al(s)": [1.96], "C21–Ru(s)": [2.1], "C21–Al(s)": [2.31], "O22–Ru(s)": [2.29], "Cl23–Ru(s)": [2.46, 2.57], "Cl24–Al(s)": [2.46], "Cl24–Ru(s)": [2.64]}, "own_bonds_Å": {"Al1–C2": 2.36, "C2–C5": 1.53, "Al1–C9": 1.97, "C9–C12": 1.54, "Ru16–C17": 1.89, "C17–O18": 1.16, "Ru16–C19": 1.95, "C19–O20": 1.28, "Ru16–C21": 1.97, "C21–O22": 1.23, "Ru16–Cl23": 2.69}, "bader_charge_e": -1.67, "bader_charges_e": {"Al1": 1.87, "C2": -0.34, "C5": 0.03, "C9": -0.67, "C12": 0.03, "Ru16": 0.49, "C17": 0.92, "O18": -1.1, "C19": 0.29, "C21": 0.43, "O22": -1.06, "Cl23": -0.52, "Cl24": -0.67}, "work_function_eV": {"clean": 4.91, "with_it": 4.95}, "d_band_centre_of_the_bonded_atoms_when_clean_eV": -0.83, "largest_move_of_a_slab_atom_Å": 0.26, "wavenumbers_cm-1": "51i 36 51 58 62 67 76 82 88 95 99 109 119 125 127 133 150 180 182 203 216 225 234 252 258 309 340 342 348 355 380 419 458 467 483 511 553 589 599 616 664 891 899 933 946 970 983 1157 1177 1204 1239 1292 1319 1363 1370 1391 1409 1427 1439 1450 1545 1975 2599 2750 2906 2921 2923 2926 2961 2977 2989 3001"}}, "notes": ["Whatever has over nine atoms other than H is in a wider cell than the rest. Each energy is taken against its own cell's clean slab."], "run_times": ["a search for a fragment's poses with the learned potential PET-MAD (127 atoms): 1,503 s on 16 vCPUs (Intel Xeon).", "a search for a step's saddles with the learned potential PET-MAD (136 atoms): 3,042 s on 16 vCPUs (Intel Xeon).", "rev-vdW-DF2 search for a saddle and its ends in our DFT code, with the learned potential PET-MAD choosing the steps, 3 runs (136 atoms): 1,152 to 8,863 s each on 16 vCPUs (AMD EPYC, Intel Xeon).", "rev-vdW-DF2 relaxation of a slab in our DFT code (112 atoms): 59 s on 16 vCPUs (Intel Xeon).", "rev-vdW-DF2 single point on a slab in our DFT code, with a search for lower electronic states, 3 runs (112 to 136 atoms): 43 to 1,094 s each on 16 vCPUs (AMD EPYC, Intel Xeon).", "r²SCAN+rVV10 single point on a slab in our DFT code, with a search for lower electronic states, 2 runs (112 to 136 atoms): 177 to 622 s each on 16 vCPUs (AMD EPYC, Intel Xeon).", "optB88-vdW single point on a slab in our DFT code, with a search for lower electronic states, 2 runs (112 to 136 atoms): 171 to 302 s each on 16 vCPUs (Intel Xeon).", "RPBE single point on a slab in our DFT code, with a search for lower electronic states, 2 runs (112 to 136 atoms): 64 to 69 s each on 16 vCPUs (AMD EPYC).", "searches for saddles and their ends with a learned potential, and not DFT (136 atoms): 16 s on one shared H100.", "rev-vdW-DF2 relaxation of a held top in our DFT code, with the learned potential PET-MAD choosing the steps, 2 runs (136 atoms): 142 to 216 s each on 16 vCPUs (AMD EPYC, Intel Xeon).", "rev-vdW-DF2 force constants of an adsorbate by finite differences in our DFT code, 4 runs (136 atoms): 1,317 to 3,064 s each on 16 vCPUs (Intel Xeon)."]}